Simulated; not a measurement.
{"formula": "K2CrO4", "space_group": "Pnma", "property": "a first look at the phonon spectrum and its stability", "method": {"name": "harmonic phonons in a learned potential, starting from the crystal as relaxed in r²SCAN", "program": "the learned potential PET-MAD", "settings": {"potential": "PET-MAD"}, "run_in": "PET-MAD", "by_quantity": ["standard entropy: PET-MAD, harmonic, on a structure that the potential relaxed and DFT didn't, at 298 K", "heat capacity: PET-MAD, harmonic, at constant volume, on a structure that the potential relaxed and DFT didn't, at 298 K", "highest phonon at Γ without LO–TO splitting: PET-MAD, harmonic, on a structure that the potential relaxed and DFT didn't"], "in_general": "The potential, and not DFT, relaxes the crystal. Force constants come from moving each atom in a supercell. A potential has no electric fields or spins, so the LO–TO splitting is missing. In PET-MAD, 14 of 217 non-magnetic crystals known at room temperature have imaginary modes, and nine in ten of the stable ones' entropies lie within 8% of measured ones (CRC Handbook; Robie and Hemingway, 1995). The potential gives the forces, and no DFT is run. Our own scripts relax the crystal, and find the force constants and frequencies at the calculated wavevectors. phonopy interpolates, and the scripts sum over its modes."}, "notes": ["Harmonic phonons in the learned potential PET-MAD, which learned r²SCAN, from moving each atom in a supercell at least 11 Å across. The potential itself relaxed the crystal, to 16.51 Å³ per atom, and every value here is for that structure, which DFT didn't relax. The potential has no electric fields, so a polar insulator's LO–TO splitting is missing, and the top of its spectrum may be too low.", "Dispersion: every mode's frequency in cm⁻¹ along three lines from Γ, in the reciprocal axes of the conventional cell, up to the wave that doubles the primitive cell. A point with * is interpolated."], "caution": "Some of these results are doubtful; see the notes after them.", "values": {"has_no_imaginary_phonon_by_a_learned_potential": true, "lowest_optical_phonon_at_Γ_(negative_if_imaginary)_by_a_learned_potential_in_cm⁻¹": 19, "highest_phonon_at_Γ_without_the_LO_shift_by_a_learned_potential_in_cm⁻¹": 958, "lowest_phonon_among_the_waves_that_double_the_cell_(negative_if_imaginary)_by_a_learned_potential_in_cm⁻¹": 5, "most_imaginary_phonon_(negative_or_0_if_there_is_none)_by_a_learned_potential_in_cm⁻¹": 0, "top_of_the_phonon_spectrum_by_a_learned_potential_in_cm⁻¹": 967, "mean_phonon_frequency_by_a_learned_potential_in_cm⁻¹": 326, "ratio_of_the_lowest_phonon_gap's_upper_edge_to_its_lower_(1_if_there_is_no_gap)_by_a_learned_potential": 1.74, "zero-point_energy_by_a_learned_potential_in_meV_per_atom": 60.6, "vibrational_entropy_at_298_K_by_a_learned_potential_in_J/(K·mol_of_atoms)": 28.2, "harmonic_heat_capacity_at_298_K_by_a_learned_potential_in_J/(K·mol_of_atoms)": 19.6}, "structure": {"cell": {"a": 7.632, "b": 5.857, "c": 10.349}, "sites": [["K", "4c", 0.0125, 0.25, 0.1978], ["K", "4c", 0.3363, 0.25, 0.9157], ["Cr", "4c", 0.2713, 0.25, 0.5782], ["O", "4c", 0.1996, 0.25, 0.4282], ["O", "4c", 0.4856, 0.25, 0.581], ["O", "8d", 0.1962, 0.0214, 0.6513]], "relaxed_in": "r²SCAN", "starting_structure": "a measured one from the Crystallography Open Database"}, "notes_on_the_results": {"notes": ["Stability: no mode is imaginary at the wavevectors that were calculated. Between them the interpolation dips to 7i cm⁻¹ in a few modes, which is probably its own error. But the mode of 5 cm⁻¹ at q = (0, 0, 1/2) is within the calculation's noise of zero, and so might be imaginary. A weak instability to a uniform strain can be missed. Here q is in the reciprocal axes of the conventional cell.", "At Γ the optical modes are at 19, 38, 44, 54, 55, 59, 62, 67, 72, 74, 82, 85, 87, 89, 94, 96, 97, 97, 106, 107, 109, 110, 111, 113, 114, 118, 118, 119, 120, 122, 132, 135, 138, 139, 143, 144, 145, 146, 156, 159, 165, 166, 172, 178, 179, 341, 342, 346, 347, 348, 352, 352, 358, 390, 392, 393, 394, 394, 396, 397, 402, 407, 408, 413, 413, 878, 879, 883, 884, 896, 904, 906, 906, 907, 907, 911, 914, 930, 932, 947 and 958 cm⁻¹. The whole spectrum's top is 967 cm⁻¹.", "On the zone's boundary, where a wave doubles the cell, the lowest mode at each point is 5 cm⁻¹ at q = (0, 0, 1/2), 26 cm⁻¹ at q = (1/2, 0, 0), 31 cm⁻¹ at q = (0, 1/2, 1/2), 37 cm⁻¹ at q = (0, 1/2, 0), 45 cm⁻¹ at q = (1/2, 0, 1/2), 56 cm⁻¹ at q = (1/2, 1/2, 1/2) and 63 cm⁻¹ at q = (1/2, 1/2, 0). The softest has 47% of its kinetic energy on O, 32% on K and 20% on Cr, and moves the atoms mostly along b. O moves furthest.", "Branches, with each element's share of their kinetic energy: 48 from 0 to 196 cm⁻¹ (50% K, 39% O, 11% Cr); 8 from 341 to 359 cm⁻¹ (99% O); 12 from 385 to 413 cm⁻¹ (78% O, 22% Cr); 4 from 876 to 884 cm⁻¹ (98% O); 12 from 895 to 967 cm⁻¹ (67% O, 33% Cr). The widest gap between them spans 463 cm⁻¹. The lowest gap runs from 196 to 341 cm⁻¹, and the frequency of its upper edge is 1.74 times that of its lower edge.", "The mean frequency is 326 cm⁻¹. By element it is 120 for K, 440 for Cr and 400 for O. At 298 K the root-mean-square displacement along one axis, averaged over all directions, is 0.165 Å for K, 0.132 Å for Cr and 0.202 Å for O. No displacement here counts as a value, and each may be far off, since they rest on the longest waves, which the interpolation makes too soft.", "The zero-point energy is 60.6 meV per atom, and the vibrational free energy, with it, is 14 meV per atom at 298 K, −99 at 600 K and −305 at 1000 K. At 298 K the entropy is 28.2 and the heat capacity at constant volume 19.6 J/(K·mol of atoms), which is 78% of 3R. These leave out anharmonicity, thermal expansion and any part of the electrons or spins.", "Along (ζ, 0, 0), ζ = 0: 0 (×3), 19, 38, 44, 54, 55, 59, 62, 67, 72, 74, 82, 85, 87, 89, 94, 96, 97, 97, 106, 107, 109, 110, 111, 113, 114, 118, 118, 119, 120, 122, 132, 135, 138, 139, 143, 144, 145, 146, 156, 159, 165, 166, 172, 178, 179, 341, 342, 346, 347, 348, 352, 352, 358, 390, 392, 393, 394, 394, 396, 397, 402, 407, 408, 413, 413, 878, 879, 883, 884, 896, 904, 906, 906, 907, 907, 911, 914, 930, 932, 947, 958; ζ = 1/4*: 16, 24, 25, 45, 46, 48, 54, 59, 62, 63, 67, 75, 76, 81 (×2), 88, 90, 94, 97, 98 (×2), 105, 108, 110, 110, 111, 111, 112, 118, 118, 118, 118, 122, 131, 136, 138, 140, 141, 143, 144, 148, 156, 159, 165, 165, 175, 184, 190, 342, 344, 346 (×2), 350, 350, 351, 359, 390, 391, 391, 392, 396, 398, 399, 402, 403, 408, 410, 411, 877, 879, 883, 884, 897, 904, 905, 906, 906, 907, 912, 928, 936, 939, 956, 961; ζ = 1/2: 26 (×2), 48 (×2), 51 (×2), 62 (×2), 70 (×2), 75 (×2), 82 (×2), 85 (×2), 91 (×2), 99 (×2), 100 (×2), 106 (×2), 112 (×2), 113 (×2), 114 (×2), 116 (×2), 133 (×2), 133 (×2), 142 (×2), 144 (×2), 148 (×2), 162 (×2), 170 (×2), 195 (×2), 343 (×2), 348 (×2), 348 (×2), 357 (×2), 390 (×2), 390 (×2), 398 (×2), 401 (×2), 404 (×2), 407 (×2), 881 (×2), 882 (×2), 900 (×2), 906 (×2), 906 (×2), 920 (×2), 950 (×2), 964 (×2).", "Along (0, ζ, 0), ζ = 0: as above; ζ = 1/4*: 14, 30, 33, 44, 53, 58, 60, 67, 68, 70, 76, 78, 83, 85, 87, 89, 95, 95, 96, 98, 101, 102, 103, 108, 109, 110, 113, 114, 115, 115, 116, 119, 130, 130, 133, 138, 144, 148, 149, 149, 150, 157, 158, 164, 164, 172, 176, 178, 342, 344, 345, 348, 350, 350, 351, 357, 388, 390, 391, 393, 396, 397, 398, 402, 408, 409, 412 (×2), 877, 878, 880, 881, 897, 902, 904, 905, 913, 919, 921, 925, 933, 934, 940, 963; ζ = 1/2: 37 (×2), 42 (×2), 66 (×2), 73 (×2), 76 (×2), 80 (×2), 86 (×2), 90 (×2), 93 (×2), 94 (×2), 103 (×2), 106 (×2), 109 (×2), 113 (×2), 120 (×4), 124 (×2), 135 (×2), 152 (×2), 155 (×2), 158 (×2), 158 (×2), 168 (×2), 178 (×2), 342 (×2), 346 (×2), 350 (×2), 354 (×2), 386 (×2), 392 (×2), 396 (×2), 402 (×2), 408 (×2), 411 (×2), 877 (×2), 882 (×2), 900 (×2), 903 (×2), 921 (×2), 921 (×2), 935 (×2), 963 (×2).", "Along (0, 0, ζ), ζ = 0: as above; ζ = 1/4*: 7i, 15, 20, 33, 41, 52, 56, 57, 61, 65, 66, 69, 73, 77, 79, 87, 91, 94, 94, 99, 103, 105, 105, 107, 109, 110, 111, 114, 115, 118, 118, 118, 124, 131, 133, 137, 140, 143, 144, 150, 152, 155, 164, 166, 168, 175, 179, 181, 341, 342, 346, 347, 348, 351, 353, 357, 390, 392, 392, 393, 394, 398, 398, 401, 407, 408, 412, 413, 877, 878, 882, 884, 897, 905, 905, 906, 907, 907, 918, 924, 928, 936, 944, 962; ζ = 1/2: 5 (×2), 35 (×2), 60 (×2), 61 (×2), 64 (×2), 65 (×2), 71 (×2), 79 (×2), 91 (×2), 100 (×2), 101 (×2), 106 (×2), 110 (×2), 113 (×2), 114 (×2), 117 (×2), 127 (×2), 135 (×2), 141 (×2), 147 (×2), 157 (×2), 166 (×2), 174 (×2), 184 (×2), 342 (×2), 347 (×2), 350 (×2), 355 (×2), 391 (×2), 392 (×2), 396 (×2), 399 (×2), 408 (×2), 412 (×2), 878 (×2), 883 (×2), 901 (×2), 905 (×2), 907 (×2), 922 (×2), 941 (×2), 954 (×2)."], "on_the_method": {"caveats": ["The mode of 5 cm⁻¹ at q = (0, 0, 1/2) is within the calculation's noise of zero, and so might be imaginary.", "Stability: no mode is imaginary at the wavevectors that were calculated. Between them the interpolation dips to 7i cm⁻¹ in a few modes, which is probably its own error. But the mode of 5 cm⁻¹ at q = (0, 0, 1/2) is within the calculation's noise of zero, and so might be imaginary."]}}, "run_times": {"this_calculation": ["The learned potential PET-MAD, relaxation, and finite-displacement phonons in a supercell (224 atoms, 168 displacements): 2.4 min on 4 vCPUs (AMD EPYC).", "phonopy, phonon spectrum and thermal properties from given force constants (28 atoms): 2 s on 4 vCPUs (AMD EPYC).", "phonopy, phonon dispersion from given force constants (28 atoms): 2 s on 4 vCPUs (AMD EPYC).", "Together these used 9.8 vCPU-minutes."]}}